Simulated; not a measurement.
{"formula": "Sc2Ni4Zn3", "space_group": "Cmce", "property": "Bader charges", "method": {"name": "r²SCAN, with Bader's analysis of the density", "program": "our DFT code", "known_error": "In our tests on over 100 crystals, our DFT code's and VASP's mean charges of an element differed by 0.01 e in the median, and by about 0.3 e at most, in perchlorates, where our DFT code's match a calculation with all the electrons."}, "notes": ["Sites are numbered by element in the order of the structure's list, and are given only where an element's atoms differ by 0.05 e or more.", "A Bader charge is not an oxidation state: in a salt it's usually smaller, and in an alloy it also counts how the atoms share the space.", "Our own script averages the atoms' charges, and gives any maximum of the density on a bond between two like atoms of a non-metal or metalloid to those atoms.", "Electrons between the atoms, as in an electride, count as an atom's unless the density has a maximum there."], "structure": {"cell": {"a": 5.088, "b": 14.697, "c": 6.73}, "sites": [["Sc", "8f", 0, 0.1032, 0.4097], ["Ni", "8e", 0.25, 0.4276, 0.25], ["Ni", "8f", 0, 0.1653, 0.0171], ["Zn", "4a", 0, 0, 0], ["Zn", "8e", 0.25, 0.2631, 0.25]], "relaxed_in": "r²SCAN", "starting_structure": "a calculated one from the Alexandria database"}, "values": {"mean_charges_e": {"Sc": 1.57, "Ni": -0.67, "Zn": -0.15}, "charges_of_unlike_sites_e": {"Zn1": -0.25, "Zn2": -0.09}, "mean_basin_volumes_Å3": {"Sc": 11.2, "Ni": 15.2, "Zn": 14.2}}, "ground_state": {"method": "r²SCAN", "program": "our DFT code", "energy_above_hull_meV_per_atom": 53, "magnetic_order": "none"}, "run_times": {"this_property": ["Our DFT code, r²SCAN single point with Bader charges (18 atoms, 420 k-points): 49 s on 16 vCPUs (Intel Xeon)."]}}